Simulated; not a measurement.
{"material": "P6₃/mmc Ru(10-10) on Fm-3m HoTe(100)", "family": "joints between two conductors", "design": {"substrate": "HoTe", "film": "Ru", "fit": 1}, "method": "One abrupt interface between two stoichiometric slabs in vacuum, at 0 K, with the film strained to the substrate. Indices are on the axes of each space group's standard setting. Each crystal was relaxed beforehand in r²SCAN+rVV10 in VASP. The learned potential PET-MAD ranked its faces and endings, and with D3 chose the arrangement, and but for magnetic metals and some other magnets set the film's thinning and inner displacements and each slab's far face, which DFT holds as they are. r²SCAN+rVV10 in our DFT code (PAW, 480 eV, dipole correction) relaxed up to 6 Å on each side of the interface, and the same atoms of each slab alone, for up to three pairs of endings. The values are those of the pair with the highest work of separation less the cost of its two cuts, which is the potential's less what the bare slabs gain in DFT.", "check_against_measurements": {"summary": "The works were compared with published values for 30 pairs. The 6 pairs of solid elements, whose values rest on estimated surface energies, were 0.27 J/m² off (root mean square), but the 24 of a metal on a carbide, nitride or boride, mostly measured as liquid drops and then raised by 28% (the median by which the solid metals' calculated surface energies exceed their liquids' measured surface tensions), were 1.3 J/m² too high on average, and their differences hardly beat predicting none (1.15 against 1.26 J/m²). The work functions of 41 faces, nearly all of elements, were 0.31 eV off, and 0.11 eV too low on average. Works between other compounds, and the distance, are unchecked. About a fifth of the library was added after this comparison: most of its magnets, ordered alloys and semimetals, every crystal of over 24 atoms, and those with Pr, Nd or a noble gas.", "properties": {"work of separation": {"bar": "missed, with an error in a change of 1.18 J/m², against a bar of 0.45 and 1.44 for predicting no change", "least_change_taken_as_resolved": "1.45 J/m²"}, "contact potential": {"bar": "missed, with an error in a change of 0.41 eV, against a bar of 0.30 and 0.82 for predicting no change", "least_change_taken_as_resolved": "0.45 eV"}}}, "known_limit": "Where our DFT code holds a lanthanide's 4f shell in the core, it uses pslibrary's PAW files with an added f projector. That projector was set by agreement with VASP, so a repeat in VASP isn't wholly independent.", "warnings": ["The 4f electrons of Ho are held in the core, as for a trivalent atom, by pslibrary's PAW files with an added f projector that was set by agreement with VASP.", "Nothing tests how far the two crystals would react in time, or whether this interface could be grown. Other faces, endings or oxygen contents can give very different values."], "caution": "Some of these results are doubtful; see the notes after them.", "substrate": {"formula": "HoTe", "space_group": "Fm-3m", "lattice_lengths_A": [6.089, 6.089, 6.089], "face": "(100)", "cells_in_the_ending": 1, "outer_planes_before_relaxing": "HoTe, HoTe at 3.0 Å", "on_the_relaxed_bare_face": "each element's outermost atom lies at a depth of 0.0 Å for Te and 0.7 Å for Ho", "bare_work_function_eV": 3.34}, "film": {"formula": "Ru", "space_group": "P6_3/mmc", "lattice_lengths_A": [2.699, 2.699, 4.267], "face": "(10-10)", "cells_in_the_ending": 1, "outer_planes_before_relaxing": "Ru, Ru at 0.8 Å, Ru at 2.3 Å", "note": "The lattice lengths are the unstrained crystal's, and the bare levels the strained film's.", "bare_work_function_eV": 4.93}, "fit": "5 cells of Ru(10-10) on 3 of HoTe(100), with [0001] along [011], in 55.6 Å² and 74 atoms; the film is strained by +0.9% and −4.3% in the plane and +1.3% along its normal", "values": {"work_of_separation_J_per_m2": 3.11, "shortest_distance_across_A": 2.69, "contact_potential_eV": 1.59}, "standard_errors": {}, "definitions": {"work_of_separation_J_per_m2": "The energy to part the interface into two relaxed slabs, with the film still strained.", "shortest_distance_across_A": "The shortest distance between an atom of the substrate and one of the film.", "contact_potential_eV": "The film's work function less the substrate's, on the bare faces that join."}, "search": ["the learned potential PET-MAD, with D3's dispersion, relaxed 32 placings, and has a work of separation of 2.98 J/m² for this one", "HoTe ends, before relaxing and in one cell of its face, in HoTe, HoTe at 3.0 Å", "Ru ends, before relaxing and in one cell of its face, in Ru, Ru at 0.8 Å, Ru at 2.3 Å", "the potential has no spin, and was given Y in place of Ho"], "other_endings": [], "bonding": "shortest distance across 2.69 Å (Ru–Ho, the film's atom first); contacts within 1.17 times their covalent radii and 0.7 Å of both atoms' shortest: Ru–Ho 25.2 per nm² at 2.69–3.21 Å, Ru–Te 7.2 per nm² at 2.74–2.81 Å", "structure": {"cell_A": [[4.305, 0.0, 0.0], [0.0, 12.916, 0.0], [0.0, 0.0, 35.84]], "symbols": "Ho Te Ho Te Ho Te Ho Te Ho Te Ho Te Ho Te Ho Te Ho Te Ho Te Ho Te Ho Te Ru Ru Ru Ru Ru Ru Ru Ru Ru Ru Ru Ru Ru Ru Ru Ru Ru Ru Ru Ru Ru Ru Ru Ru Ru Ru Ru Ru Ru Ru Ru Ru Ru Ru Ru Ru Ru Ru Ru Ru Ru Ru Ru Ru Ru Ru Ru Ru Ru Ru", "substrate_atoms": 24, "positions_from_the_learned_potential_A": [[2.16, 2.12, 7.39], [0.01, 12.88, 6.7], [0.01, 12.88, 9.8], [2.16, 2.12, 10.34], [2.18, 2.12, 13.42], [0.03, 12.9, 13.28], [0.01, 12.82, 17.08], [2.17, 2.12, 16.53], [2.16, 6.43, 7.39], [0.01, 4.27, 6.7], [0.01, 4.27, 9.8], [2.16, 6.42, 10.34], [2.18, 6.42, 13.31], [0.03, 4.26, 13.28], [0.02, 4.33, 17.08], [2.17, 6.45, 16.28], [2.16, 10.73, 7.39], [0.01, 8.58, 6.7], [0.01, 8.57, 9.8], [2.16, 10.73, 10.34], [2.18, 10.75, 13.31], [0.03, 8.58, 13.2], [0.02, 8.58, 17.19], [2.17, 10.71, 16.28], [0.02, 4.69, 29.14], [2.18, 3.4, 28.45], [0.03, 3.4, 26.92], [2.18, 2.11, 26.12], [0.02, 4.7, 24.55], [2.18, 3.41, 23.74], [0.02, 3.4, 22.17], [2.18, 2.11, 21.39], [0.02, 4.72, 19.87], [2.17, 3.41, 19.08], [0.02, 7.28, 29.14], [2.18, 5.99, 28.45], [0.03, 5.99, 26.92], [2.18, 4.7, 26.12], [0.02, 7.28, 24.55], [2.18, 5.99, 23.77], [0.02, 5.98, 22.23], [2.17, 4.7, 21.33], [0.02, 7.26, 19.89], [2.17, 6.02, 19.01], [0.02, 9.86, 29.14], [2.18, 8.57, 28.45], [0.03, 8.57, 26.92], [2.18, 7.28, 26.12], [0.02, 9.86, 24.55], [2.18, 8.57, 23.74], [0.02, 8.57, 22.17], [2.18, 7.26, 21.41], [0.02, 9.88, 19.89], [2.17, 8.57, 19.23], [0.02, 12.44, 29.14], [2.18, 11.15, 28.45], [0.03, 11.15, 26.92], [2.18, 9.86, 26.12], [0.02, 12.45, 24.55], [2.18, 11.16, 23.77], [0.02, 11.16, 22.23], [2.17, 9.89, 21.41], [0.02, 12.42, 19.87], [2.17, 11.12, 19.02], [0.02, 2.11, 29.14], [2.18, 0.82, 28.45], [0.03, 0.82, 26.92], [2.18, 12.44, 26.12], [0.02, 2.11, 24.55], [2.18, 0.82, 23.74], [0.02, 0.82, 22.16], [2.17, 12.44, 21.33], [0.02, 2.11, 19.84], [2.17, 0.82, 19.08]], "relaxed_positions_A": [[2.16, 2.12, 7.39], [0.01, 12.88, 6.7], [0.01, 12.88, 9.8], [2.16, 2.12, 10.34], [2.17, 2.12, 13.48], [0.01, 12.9, 13.16], [0.02, 12.76, 17.2], [2.17, 2.12, 16.53], [2.16, 6.43, 7.39], [0.01, 4.27, 6.7], [0.01, 4.27, 9.8], [2.16, 6.42, 10.34], [2.17, 6.41, 13.33], [0.01, 4.25, 13.16], [0.02, 4.4, 17.2], [2.17, 6.49, 16.25], [2.16, 10.73, 7.39], [0.01, 8.58, 6.7], [0.01, 8.57, 9.8], [2.16, 10.73, 10.34], [2.17, 10.75, 13.33], [0.01, 8.58, 13.14], [0.02, 8.58, 17.13], [2.17, 10.67, 16.25], [0.01, 4.69, 29.11], [2.17, 3.4, 28.41], [0.02, 3.4, 26.88], [2.17, 2.11, 26.09], [0.02, 4.7, 24.51], [2.17, 3.41, 23.7], [0.02, 3.41, 22.13], [2.17, 2.11, 21.33], [0.02, 4.71, 19.87], [2.17, 3.39, 19.02], [0.01, 7.28, 29.11], [2.17, 5.99, 28.41], [0.02, 5.99, 26.88], [2.17, 4.69, 26.09], [0.02, 7.28, 24.51], [2.17, 5.99, 23.72], [0.02, 5.98, 22.17], [2.17, 4.7, 21.3], [0.02, 7.26, 19.81], [2.17, 6.01, 18.95], [0.01, 9.86, 29.11], [2.17, 8.57, 28.41], [0.02, 8.57, 26.88], [2.17, 7.28, 26.09], [0.02, 9.86, 24.51], [2.17, 8.57, 23.7], [0.02, 8.57, 22.12], [2.17, 7.27, 21.34], [0.02, 9.88, 19.81], [2.17, 8.57, 19.14], [0.01, 12.44, 29.11], [2.17, 11.15, 28.41], [0.02, 11.15, 26.88], [2.17, 9.86, 26.09], [0.02, 12.45, 24.51], [2.17, 11.15, 23.72], [0.02, 11.16, 22.17], [2.17, 9.87, 21.34], [0.02, 12.43, 19.87], [2.17, 11.13, 18.94], [0.01, 2.11, 29.11], [2.17, 0.82, 28.41], [0.02, 0.82, 26.88], [2.17, 12.44, 26.09], [0.02, 2.11, 24.51], [2.17, 0.82, 23.7], [0.02, 0.82, 22.13], [2.17, 12.44, 21.3], [0.02, 2.11, 19.79], [2.17, 0.83, 19.02]], "largest_force_eV_per_A": 0.077}, "notes_on_the_results": {"warnings": ["In the joined cell, through much of the slab of HoTe, some distances between neighbours have changed by about 0.3 Å beyond any strain, so it may no longer have the structure that is named."]}, "run_times": ["structure search with the learned potential PET-MAD and D3 (74 atoms): 78 s on 16 vCPUs (Intel Xeon).", "r²SCAN+rVV10 relaxation of a slab in our DFT code, 3 runs (24 to 74 atoms): 29 to 229 s each on 16 vCPUs (Intel Xeon).", "r²SCAN+rVV10 single point of a slab in our DFT code, 3 runs (24 to 74 atoms): 38 to 311 s each on 16 vCPUs (Intel Xeon)."]}